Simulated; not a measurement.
{"film": "amorphous GeSe₂", "guest": "Al", "charge": "+1", "method": "Plane-wave PAW DFT in our DFT code, at Γ, in fixed periodic cells with one added atom of the guest. Many starts were proposed by a learned potential, and r²SCAN found every structure here, with a cutoff of 330 eV, coarse grids and a held total spin. Energies are single points at those structures, with a free spin and the program's search for lower electronic states, in r²SCAN, r²SCAN+rVV10 and PBEsol at 570 eV, and in HSE06 and DD-PBE0 at 510 eV. (The cutoffs are smooth, and the program's warnings quote their upper ends, 10% higher.) Another method may prefer another site, spin or path than r²SCAN's. DD-PBE0 is PBE0 with 1/ε∞ of exact exchange, here 0.18. A full shell with a wide gap was tested for a magnetic state only in r²SCAN. There is no spin–orbit coupling, and no thermal or zero-point term. A cell's highest filled and lowest empty Kohn–Sham levels are given where they lie at the guest, shifted for its images, which can put them outside the gap.", "cells": "The film is modelled by 6 periodic cells, with no surface, which were chosen from 10 for a low energy and a wide gap. First a learned NEP potential quenched them from the melt at a median rate of about 0.5 K/ps under 0.3 GPa, and the learned PET-MAD-S 1.6 annealed those. r²SCAN, in an earlier build of our DFT code, then aged each by keeping whichever of over 100 local disturbances lowered it, and r²SCAN+rVV10 relaxed it to zero stress. This record uses 3 of them. ", "check_against_measurements": "This film and charge haven't been checked. In the method's main check, which it missed, singly charged ions' barriers in SiO₂ and As₂Se₃ were about a quarter too low. Six looser comparisons were from 56% too low to 31% too high, and four disputed or doubtful measurements were missed by factors of 2 to 9.", "known_errors": "Cells' barriers scatter by a median 21% of their mean. A missed chain leaves a barrier too high, and a missed site too low. Searched twice as hard from another seed, 11 barriers under 2.8 eV moved by a mean of 7% (37% at worst). Higher ones are usually too high: 11 moved by a mean of 12% (39% at worst), mostly downwards. The RPA, at r²SCAN's structures, differed from 113 full shells' barriers by a mean of 4%, and VASP's r²SCAN from 14 barriers by 1%. In cells four times as large, 9 barriers at charge +1 moved by a mean of 1.4%, and 3 other saddles weren't found again. Real films have rarer and deeper traps, and other defects, than a few small cells do.", "film_alone": {"atoms_in_a_cell": {"Ge": 34, "Se": 68}, "density_g_per_cm3": 4.15, "r²SCAN_permittivity_at_Γ_as_a_median_of_three_cells": {"static": 7.86, "optical": 5.7}, "flaws_summed_over_these_cells": {"Ge with 2 bonds": 5, "Ge with 3 bonds": 3, "Se with 3 bonds": 4, "Se with 1 bonds": 1}}, "definitions": "A cell's barrier is the highest top on the lowest chain of hops found that takes the guest from its lowest site to a site at least 10 Å away, and counts from the lowest site. The search, in r²SCAN, pulled the guest from the low sites in many directions, ran elastic bands between some of them, converged the saddles that mattered, and relaxed to both sides of each. The other methods were run only at the first site and r²SCAN's one or two highest tops, so they can miss their own highest. It's that atom's own barrier, with no field and no other defect. The charge is the whole cell's, and the barrier has no correction for its images. The film's strain energy is that of its atoms as they stand, with the guest taken away, over the untouched film. Its lasting change compares the last site with the first, each emptied and relaxed. Two of the film's atoms count as bonded up to 0.33 Å over their covalent radii's sum, unless both are Si, Ge, B or P and they share two or more N, O or C neighbours. A bond is listed as broken or made only if their distance also changes by over 0.5 Å, and a metal's contacts with metals, Si or Ge aren't listed.", "this_charge's_mean_energy_over_the_stablest_at_mid-gap_eV": {"r²SCAN": 0.0, "HSE06": 0.0}, "mean_barrier_eV": {"r²SCAN": 2.53, "r²SCAN+rVV10": 2.5, "PBEsol": 2.17, "HSE06": 2.6, "DD-PBE0": 2.51}, "methods_spread_percent_of_r²SCAN's": 17, "methods_agree_on_the_cells'_order": true, "rates": {"about": "log₁₀ of the rate a second of such a move, from each method's mean barrier, with an assumed prefactor of 10¹³ a second, no field, and the film and the charge unchanged. An error of 0.2 eV is 1.5 powers of ten at 400 °C.", "100 °C": {"r²SCAN": -21.2, "r²SCAN+rVV10": -20.8, "PBEsol": -16.3, "HSE06": -22.1, "DD-PBE0": -20.9, "r²SCAN's_slowest_and_fastest_cells": [-26.8, -17.2]}, "400 °C": {"r²SCAN": -5.9, "r²SCAN+rVV10": -5.7, "PBEsol": -3.2, "HSE06": -6.5, "DD-PBE0": -5.8, "r²SCAN's_slowest_and_fastest_cells": [-9.1, -3.8]}}, "by_cell": {"cell 1": {"search": "6 paths that a learned potential proposed, 126 pulls (43 of them drawing together atoms of the film that had lost a bond) and 13 bands met 171 sites and 36 converged saddles, in 11,868 force calls, of which the last 4,224 gained little or nothing.", "barrier_eV": {"r²SCAN": 2.24, "r²SCAN+rVV10": 2.24, "PBEsol": 1.8, "HSE06": 2.14, "DD-PBE0": 2.1}, "r²SCAN": {"lowest_site": {"film's_bonds_changed": {"broken": {"Ge–Se": 3}, "made": {"Ge–Ge": 1, "Ge–Se": 2}}, "neighbours_Å": "Se 2.36, Se 2.39, Se 2.41, Se 2.56", "guest's_Bader_charge_e": 2.22, "cell's_moment_μB": 0, "film's_strain_energy_eV": 2.65, "atoms_within_3.6_Å_of_the_guest_xyz": "Se 1.35 -0.26 -1.92; Se 1.07 -0.06 2.13; Se -2.14 -1.09 -0.08; Se -0.98 2.35 -0.27; Ge -2.59 0.81 -1.36"}, "highest_top": {"distance_from_the_lowest_site_Å": 4.1, "film's_bonds_changed_since_then": {"broken": {"Ge–Ge": 1, "Ge–Se": 3}, "made": {"Ge–Se": 4}}, "neighbours_Å": "Se 2.35, Se 2.47, Ge 2.50, Se 2.54", "guest's_Bader_charge_e": 2.11, "cell's_moment_μB": 0, "film's_strain_energy_eV": 2.94, "atoms_within_3.6_Å_of_the_guest_xyz": "Se 1.71 -0.77 -1.41; Se -0.09 0.97 2.27; Ge -1.61 1.08 -1.58; Se -0.35 -2.48 0.40; Se 0.16 2.94 -0.94; Ge -0.43 3.22 1.26; Ge 1.54 -2.36 2.18"}, "hops": [{"top_eV": 2.03, "neighbours_at_the_top_Å": "Se 2.37, Se 2.38, Se 2.40, Se 2.42, Ge 2.96", "next_site_eV": 1.51, "neighbours_there_Å": "Se 2.36, Se 2.36, Se 2.44, Se 2.47", "guest_moves_Å": 2.9, "film's_largest_move_Å": 3.4, "lesser_sites_passed": 4}, {"top_eV": 2.24, "neighbours_at_the_top_Å": "Se 2.35, Se 2.47, Ge 2.50, Se 2.54", "next_site_eV": 1.27, "neighbours_there_Å": "Se 2.37, Se 2.45, Ge 2.48, Se 2.50", "guest_moves_Å": 3.6, "film's_largest_move_Å": 1.5, "lesser_sites_passed": 5}, {"top_eV": 2.04, "neighbours_at_the_top_Å": "Se 2.34, Se 2.47, Ge 2.49, Ge 2.80, Se 3.01", "next_site_eV": 1.45, "neighbours_there_Å": "Se 2.31, Se 2.42, Se 2.44, Ge 2.48", "guest_moves_Å": 3.0, "film's_largest_move_Å": 0.8, "lesser_sites_passed": 3}, {"top_eV": 1.76, "neighbours_at_the_top_Å": "Se 2.35, Se 2.40, Se 2.41, Se 2.49", "next_site_eV": 0.26, "neighbours_there_Å": "Se 2.35, Se 2.37, Se 2.46, Se 2.71, Se 2.75", "guest_moves_Å": 1.4, "film's_largest_move_Å": 1.2, "lesser_sites_passed": 1}, {"top_eV": 1.65, "neighbours_at_the_top_Å": "Se 2.29, Se 2.42, Se 2.44, Se 2.68", "next_site_eV": 0.86, "neighbours_there_Å": "Se 2.31, Se 2.32, Se 2.48, Se 2.49", "guest_moves_Å": 1.8, "film's_largest_move_Å": 1.4, "lesser_sites_passed": 1}, {"top_eV": 1.4, "neighbours_at_the_top_Å": "Se 2.30, Se 2.31, Se 2.41", "next_site_eV": 0.46, "neighbours_there_Å": "Se 2.34, Se 2.44, Se 2.44, Se 2.48", "guest_moves_Å": 3.6, "film's_largest_move_Å": 2.2, "lesser_sites_passed": 2}], "film's_bonds_changed_at_the_end": {"broken": {"Ge–Ge": 1, "Ge–Se": 4, "Se–Se": 1}, "made": {"Ge–Se": 7}}, "lasting_change_in_the_film_eV": -0.71}}, "cell 2": {"search": "12 paths that a learned potential proposed, 145 pulls (43 of them drawing together atoms of the film that had lost a bond) and 15 bands met 213 sites and 51 converged saddles, in 15,376 force calls, of which the last 4,064 gained little or nothing.", "barrier_eV": {"r²SCAN": 2.42, "r²SCAN+rVV10": 2.37, "PBEsol": 2.17, "HSE06": 2.57, "DD-PBE0": 2.54}, "r²SCAN": {"lowest_site": {"film's_bonds_changed": {"broken": {"Ge–Se": 2}, "made": {"Ge–Se": 1}}, "neighbours_Å": "Se 2.34, Se 2.34, Se 2.41, Se 2.45", "guest's_Bader_charge_e": 2.24, "cell's_moment_μB": 0, "film's_strain_energy_eV": 2.76, "atoms_within_3.6_Å_of_the_guest_xyz": "Se -0.95 1.92 -0.95; Se -1.00 -2.11 -0.08; Se 2.30 -0.49 -0.52; Se 0.58 0.93 2.19; Ge 2.56 -0.78 2.11; Ge -2.18 -1.94 1.93"}, "highest_top": {"distance_from_the_lowest_site_Å": 4.8, "film's_bonds_changed_since_then": {"broken": {"Ge–Se": 2, "Se–Se": 1}, "made": {"Ge–Se": 2}}, "neighbours_Å": "Se 2.29, Se 2.33, Se 2.45", "guest's_Bader_charge_e": 2.15, "cell's_moment_μB": 0, "film's_strain_energy_eV": 3.26, "atoms_within_3.6_Å_of_the_guest_xyz": "Se -1.54 0.75 -1.51; Se 1.49 -1.79 0.14; Se -0.88 0.23 2.27; Ge 0.46 -1.92 2.29; Se 1.92 1.32 2.08; Se -2.41 -2.23 -0.11; Ge 0.49 -1.93 -2.87"}, "hops": [{"top_eV": 1.98, "neighbours_at_the_top_Å": "Se 2.36, Se 2.36, Se 2.38, Se 2.74, Ge 2.90", "next_site_eV": 1.08, "neighbours_there_Å": "Se 2.36, Se 2.38, Ge 2.48, Se 2.55", "guest_moves_Å": 2.8, "film's_largest_move_Å": 3.4, "lesser_sites_passed": 5}, {"top_eV": 1.96, "neighbours_at_the_top_Å": "Se 2.38, Se 2.44, Se 2.48, Ge 2.51, Se 2.57", "next_site_eV": 1.06, "neighbours_there_Å": "Se 2.32, Se 2.38, Ge 2.46, Se 2.51", "guest_moves_Å": 2.0, "film's_largest_move_Å": 1.4, "lesser_sites_passed": 1}, {"top_eV": 2.42, "neighbours_at_the_top_Å": "Se 2.29, Se 2.33, Se 2.45", "next_site_eV": 0.75, "neighbours_there_Å": "Se 2.35, Se 2.37, Se 2.50, Se 2.55, Ge 3.00", "guest_moves_Å": 5.6, "film's_largest_move_Å": 1.5, "lesser_sites_passed": 4}, {"top_eV": 1.25, "top_is": "the highest point of a pull or a band, as no saddle converged", "neighbours_at_the_top_Å": "Se 2.29, Se 2.30, Se 2.39, Se 2.79", "next_site_eV": 0.39, "neighbours_there_Å": "Se 2.31, Se 2.34, Se 2.47, Ge 2.51", "guest_moves_Å": 2.8, "film's_largest_move_Å": 2.0, "lesser_sites_passed": 3}, {"top_eV": 2.28, "neighbours_at_the_top_Å": "Se 2.31, Se 2.37, Se 2.41", "next_site_eV": 1.23, "neighbours_there_Å": "Se 2.34, Se 2.36, Se 2.45, Se 2.52", "guest_moves_Å": 2.9, "film's_largest_move_Å": 1.8}, {"top_eV": 2.3, "neighbours_at_the_top_Å": "Se 2.35, Se 2.43, Se 2.45, Se 2.58", "next_site_eV": 2.17, "neighbours_there_Å": "Se 2.34, Se 2.44, Se 2.48, Se 2.49", "guest_moves_Å": 1.6, "film's_largest_move_Å": 0.6, "lesser_sites_passed": 1}], "film's_bonds_changed_at_the_end": {"broken": {"Ge–Se": 3, "Se–Se": 1}, "made": {"Ge–Ge": 1, "Ge–Se": 5}}, "lasting_change_in_the_film_eV": 0.02}}, "cell 3": {"search": "12 paths that a learned potential proposed, 219 pulls and 16 bands met 209 sites and 52 converged saddles, in 17,296 force calls, of which the last 4,862 gained little or nothing.", "barrier_eV": {"r²SCAN": 2.95, "r²SCAN+rVV10": 2.9, "PBEsol": 2.53, "HSE06": 3.07, "DD-PBE0": 2.89}, "r²SCAN": {"lowest_site": {"film's_bonds_changed": {"broken": {"Se–Se": 1}}, "neighbours_Å": "Se 2.38, Se 2.38, Se 2.38, Se 2.56", "guest's_Bader_charge_e": 2.23, "cell's_moment_μB": 0, "film's_strain_energy_eV": 2.11, "atoms_within_3.6_Å_of_the_guest_xyz": "Se 1.72 1.59 -0.42; Se -1.05 0.05 2.14; Se -1.69 -0.30 -1.66; Se 1.33 -2.10 -0.61; Ge -0.78 -2.43 -1.78; Ge -1.71 2.27 1.88; Ge 3.10 0.78 1.26"}, "highest_top": {"distance_from_the_lowest_site_Å": 9.1, "film's_bonds_changed_since_then": {"broken": {"Ge–Se": 4}, "made": {"Ge–Se": 2, "Se–Se": 2}}, "neighbours_Å": "Se 2.34, Se 2.35, Se 2.41, Se 2.65, Ge 2.95", "guest's_Bader_charge_e": 2.21, "cell's_moment_μB": 0, "film's_strain_energy_eV": 4.45, "atoms_within_3.6_Å_of_the_guest_xyz": "Se 2.24 -0.32 -0.59; Se -0.64 1.40 1.77; Se -1.18 -1.71 -1.22; Se -0.09 1.83 -1.91; Ge 1.13 -1.85 -2.00; Ge 0.82 3.33 -0.03"}, "hops": [{"top_eV": 2.13, "neighbours_at_the_top_Å": "Se 2.31, Se 2.35, Se 2.44, Ge 2.74, Se 2.78", "next_site_eV": 0.65, "neighbours_there_Å": "Se 2.37, Se 2.37, Se 2.45, Se 2.46, Ge 2.98", "guest_moves_Å": 3.0, "film's_largest_move_Å": 2.0, "lesser_sites_passed": 2}, {"top_eV": 2.39, "neighbours_at_the_top_Å": "Se 2.33, Se 2.43, Se 2.45, Se 2.45, Ge 2.96", "next_site_eV": 1.76, "neighbours_there_Å": "Se 2.34, Se 2.44, Se 2.44, Se 2.49, Ge 2.89", "guest_moves_Å": 2.0, "film's_largest_move_Å": 2.1, "lesser_sites_passed": 3}, {"top_eV": 2.59, "neighbours_at_the_top_Å": "Se 2.35, Se 2.44, Se 2.45, Se 2.45", "next_site_eV": 2.24, "neighbours_there_Å": "Se 2.35, Se 2.44, Se 2.44, Se 2.45", "guest_moves_Å": 3.0, "film's_largest_move_Å": 1.5, "lesser_sites_passed": 2}, {"top_eV": 2.58, "neighbours_at_the_top_Å": "Se 2.39, Se 2.47, Se 2.49, Se 2.89", "next_site_eV": 1.75, "neighbours_there_Å": "Se 2.36, Se 2.40, Se 2.46, Se 2.48", "guest_moves_Å": 2.5, "film's_largest_move_Å": 0.9, "lesser_sites_passed": 2}, {"top_eV": 2.95, "neighbours_at_the_top_Å": "Se 2.34, Se 2.35, Se 2.41, Se 2.65, Ge 2.95", "next_site_eV": 2.21, "neighbours_there_Å": "Se 2.34, Se 2.36, Se 2.38, Se 2.55, Ge 2.96", "guest_moves_Å": 1.9, "film's_largest_move_Å": 3.2, "lesser_sites_passed": 2}, {"top_eV": 2.88, "neighbours_at_the_top_Å": "Se 2.34, Se 2.35, Se 2.38, Ge 2.83", "next_site_eV": 2.06, "neighbours_there_Å": "Se 2.35, Se 2.37, Se 2.37, Se 2.54", "guest_moves_Å": 1.2, "film's_largest_move_Å": 1.0}], "film's_bonds_changed_at_the_end": {"broken": {"Ge–Se": 4}, "made": {"Ge–Se": 3, "Se–Se": 1}}, "lasting_change_in_the_film_eV": 1.07}}}, "doubts": ["Some of these results are doubtful; see the notes after them."], "notes_on_the_results": {"doubts": ["At the lowest site in cell 1, the guest binds to or undoes a flaw of the cell's own (Ge with 2 bonds, Se with 3 bonds), which may hold some of the charge, and may be rarer in a real film.", "At the highest top in cell 2, in r²SCAN and r²SCAN+rVV10, a hole lies in the film, or in a new bond between its anions.", "At the lowest site in cell 3, the guest binds to or undoes a flaw of the cell's own (Se with 1 bonds), which may hold some of the charge, and may be rarer in a real film.", "In cell 3 the guest leaves the film damaged, so a lower way probably exists, which may be a collective one."]}, "run_times": ["further relaxations at one charge, in r²SCAN at the searches' cutoff, in our DFT code, 3 runs (103 atoms): 125 to 148 s each on one H100.", "a stretch of the search for hops, in r²SCAN at the searches' cutoff, in our DFT code, 6 runs (103 atoms): 410 to 1,429 s each on one H100.", "searches for saddles and their ends with a learned potential, and not DFT, 6 runs (103 atoms): 262 to 576 s each on one shared H100.", "saddles from proposed paths, in r²SCAN at the searches' cutoff, in our DFT code, 3 runs (103 atoms): 339 to 505 s each on one H100.", "bands that could complete a lower chain, in r²SCAN at the searches' cutoff, in our DFT code, 2 runs (103 atoms): 60 to 76 s each on one H100.", "single points in r²SCAN, with the search for lower states, in our DFT code, 12 runs (102 to 103 atoms): 312 to 4,880 s each on 8 vCPUs (AMD EPYC 9755, Intel Xeon).", "single points in r²SCAN, then r²SCAN+rVV10, then PBEsol, with the search for lower states, in our DFT code, 9 runs (103 atoms): 263 to 560 s each on 8 vCPUs (AMD EPYC, AMD EPYC 9755, Intel Xeon).", "single points in HSE06, then DD-PBE0, with the search for lower states, in our DFT code, 9 runs (103 atoms): 22 to 54 s each on one H100.", "relaxations of the film with the guest taken out, in r²SCAN at the searches' cutoff, in our DFT code, 3 runs (102 atoms): 906 to 2,875 s each on 4 vCPUs (AMD EPYC 9755, Intel Xeon)."]}